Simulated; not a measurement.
{"formula": "CrNi3Rh2", "space_group": "C2/m", "property": "relaxed structure and formation energy", "method": {"name": "r²SCAN", "program": "dft", "known_error": "On magnetic metals in our tests, it missed measured formation enthalpies by 0.08 eV per atom and volumes by 2% on average. Its competing phases and elements may have used any of our builds. Put on one zero, their energies agreed within 0.13 meV per atom in nine of ten, but about one magnetic run in fifty ended in another state."}, "notes": ["A learned potential took the relaxation's first steps, and DFT finished it. No distortion of lower symmetry was looked for, except any that an order of spins or orbitals brings, so the crystal may be unstable against one.", "The hull is built from a list of measured and predicted phases of these elements, in the same method. Most of those were relaxed by a learned potential and then loosely by DFT, which in a few left the potential's cell as it was.", "In our tests the cohesive energies of 22 transition metals missed by 0.4 eV per atom on average, and a compound carries its elements' errors in proportion.", "The states at the Fermi level are averaged over about 0.1 eV.", "A label such as Ni1 counts that element's sites, in the structure's order.", "The formation energy is relative to antiferromagnetic bcc Cr, ferromagnetic fcc Ni and fcc Rh.", "Our list of phases has no other structure of this formula, so none was compared.", "r²SCAN puts the magnetic metals Cr, Fe and Co too low in energy beside many of their compounds, so one that has been made can seem unstable, most of all where that element is among its competing phases. In our tests, the formation energies of CoSb, Co₂P, Zr₂Co, HfCo₂, FeGe, FeSi and Cr₃Si lay about 0.1 to 0.2 eV per atom above measured ones, but those of Pt's alloys with Cr or Fe (CrPt₃, FePt, FePt₃ and Fe₃Pt) lay about as far below.", "r²SCAN can give a metal moments that are too large, or that the real one lacks, and can choose the wrong order."], "caution": "Some of these results are doubtful; see the notes after them.", "values": {"formation_energy_eV_per_atom": 0.029, "energy_above_hull_meV_per_atom": 106, "cohesive_energy_eV_per_atom": 4.69, "band_gap_eV": 0.0, "states_at_fermi_level_per_eV_per_atom": 1.23, "unenhanced_sommerfeld_coefficient_mJ_per_K2_per_mol_of_atoms": 2.89, "density_g_per_cm3": 9.88, "volume_Å3_per_atom": 12.15, "magnetic_order": "ferrimagnetic", "kind_of_order_is_decided_in_this_method": true, "net_moment_μB_per_formula_unit": 2.99, "dimensions_of_bonding": 3, "is_polar": false, "nearest_neighbours_Å": {"Ni–Ni": 2.5, "Cr–Ni": 2.52, "Ni–Rh": 2.53}, "neighbours": {"Cr": "6 Ni (2 at 2.52, 3 at 2.57 and 1 at 2.61 Å), 4 Rh (2 at 2.56 and 2 at 2.57 Å) and 2 Cr at 2.64 Å [anticuboctahedron]", "Ni1": "5 Ni (2 at 2.51, 1 at 2.61 and 2 at 2.64 Å), 3 Cr (2 at 2.52 and 1 at 2.61 Å) and 4 Rh (2 at 2.55 and 2 at 2.58 Å) [anticuboctahedron]", "Ni2": "5 Ni (2 at 2.50, 1 at 2.61 and 2 at 2.64 Å), 5 Rh (1 at 2.56, 2 at 2.58 and 2 at 2.62 Å) and 2 Cr at 2.57 Å [anticuboctahedron]", "Ni3": "6 Ni (2 at 2.51, 2 at 2.55 and 2 at 2.64 Å), 5 Rh (1 at 2.53, 2 at 2.58 and 2 at 2.64 Å) and 1 Cr at 2.57 Å [anticuboctahedron]", "Rh1": "7 Ni at 2.55 to 2.62 Å, 2 Cr at 2.56 Å and 3 Rh (2 at 2.64 and 1 at 2.65 Å) [anticuboctahedron]", "Rh2": "7 Ni (1 at 2.53, 4 at 2.58 and 2 at 2.64 Å), 2 Cr at 2.57 Å and 3 Rh (1 at 2.59 and 2 at 2.64 Å) [anticuboctahedron]"}, "lowest_mixture_of_other_formulas": [{"formula": "Ni", "share_of_atoms": 0.5}, {"formula": "CrRh3", "space_group": "Pm-3m", "share_of_atoms": 0.333, "formation_energy_eV_per_atom": -0.155, "structure_is_from": "the Materials Project"}, {"formula": "CrRh", "space_group": "P4/mmm", "share_of_atoms": 0.167, "formation_energy_eV_per_atom": -0.15, "structure_is_by_analogy": true}], "energy_above_that_mixture_meV_per_atom": 106}, "structure": {"cell": {"a": 9.392, "b": 2.642, "c": 12.193, "beta": 105.41}, "sites": [["Cr", "4i", 0.1424, 0, 0.2655], ["Ni", "4i", 0.1435, 0, 0.7657], ["Ni", "4i", 0.196, 0, 0.5662], ["Ni", "4i", 0.1995, 0, 0.071], ["Rh", "4i", 0.4776, 0, 0.6026], ["Rh", "4i", 0.4759, 0, 0.1]], "relaxed_in": "r²SCAN", "before_relaxation": {"source": "a calculated one from the Alexandria database", "space_group": "C2/m", "cell": {"a": 9.441, "b": 2.641, "c": 12.118, "beta": 104.89}, "sites": [["Cr", "4i", 0.139, 0, 0.2639], ["Ni", "4i", 0.1499, 0, 0.764], ["Ni", "4i", 0.197, 0, 0.5695], ["Ni", "4i", 0.199, 0, 0.0731], ["Rh", "4i", 0.4737, 0, 0.604], ["Rh", "4i", 0.4782, 0, 0.104]]}}, "notes_on_the_results": {"notes": ["In its magnetic order, a distortion shifts atoms by up to 0.03 Å, which is averaged out in the structure that is given."]}, "run_times": {"relaxation_and_ground_state": ["The learned potential PET-OMat, first guess at the structure, which DFT may not use (12 atoms): 8 s on 4 vCPUs (AMD EPYC).", "r²SCAN single point, 2 runs (12 atoms): 21 s (216 k-points, light settings) and 30 s (80 k-points, spin-polarised) on 4 vCPUs (Intel Xeon).", "r²SCAN single point, 28 runs (spin-polarised): from 11 s to 3.3 min (both of those: 24 atoms, 108 k-points, light settings) on 16 vCPUs, summing to 26 min.", "r²SCAN relaxation, 5 runs (spin-polarised): from 36 s (12 atoms, 240 k-points, 7 steps) to 3.5 min (24 atoms, 162 k-points, 6 steps) on 16 vCPUs (Intel Xeon), summing to 11 min.", "r²SCAN single point, 7 runs (spin-polarised, light settings): from 31 s (12 atoms, 216 k-points) to 28 min (24 atoms, 120 k-points) on 16 vCPUs, summing to 42 min.", "r²SCAN single point (24 atoms, 162 k-points, spin-polarised, light settings): 8.2 min on 4 vCPUs (Intel Xeon).", "r²SCAN single point, 2 runs (24 atoms, 320 k-points, spin-polarised): 2.3 to 5.1 min each on 16 vCPUs (Intel Xeon).", "r²SCAN relaxation, 2 runs (24 atoms, spin-polarised): 2.0 min (162 k-points, 5 steps) and 2.9 min (144 k-points, 8 steps) on 16 vCPUs (Intel Xeon).", "r²SCAN single point with band energies, 3 runs (24 atoms, 320 k-points, spin-polarised): from 2.9 min (bands at 142 k-points) to 7.6 min (bands at 141 k-points) on 16 vCPUs (Intel Xeon), summing to 16 min.", "Together these used 29 vCPU-hours."]}}